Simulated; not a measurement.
{"formula": "Ba3Sn2P4", "space_group": "P2_1/c", "property": "dielectric response", "method": {"name": "r²SCAN perturbation theory for the field, and r²SCAN+rVV10 finite displacements for the vibrations, at 0 K", "program": "dft", "known_error": "In our tests against measurements, in r²SCAN, electronic permittivities of main-group and closed-shell compounds were typically 4% too high (65 crystals), and static ones under 20 were 4% off (85, mostly measured at room temperature)."}, "notes": ["In our tests on crystals that have gaps under 1.5 eV and no Pb or Bi, the electronic permittivity was up to 40% off.", "The indices and the reflectance, at normal incidence, hold well below the gap and above the vibrations, and the polarisability is by Clausius and Mossotti's relation. A single permittivity is a mean over directions, and the single index and the reflectance follow from the mean electronic permittivity. The principal indices are listed lowest first, and the birefringence is their spread.", "Tensors have x along a and y in the plane of a and b, and a Born tensor is that of the atom at its site's listed position, with a row for each direction of the field. An element's sites are numbered in the structure's order.", "The listed frequencies are harmonic, at Γ and transverse, with each degenerate set given once. Stability away from Γ wasn't calculated.", "The values leave out spin–orbit coupling."], "caution": "Some of these results are doubtful; see the notes after them.", "structure": {"cell": {"a": 7.906, "b": 19.331, "c": 7.878, "beta": 112.82}, "sites": [["Ba", "4e", 0.1813, 0.1955, 0.0515], ["Ba", "4e", 0.233, 0.0614, 0.5481], ["Ba", "4e", 0.2968, 0.688, 0.9302], ["Sn", "4e", 0.2276, 0.5055, 0.5542], ["Sn", "4e", 0.3542, 0.6203, 0.413], ["P", "4e", 0.0268, 0.5571, 0.7099], ["P", "4e", 0.0694, 0.6793, 0.1989], ["P", "4e", 0.4421, 0.1897, 0.8166], ["P", "4e", 0.4688, 0.072, 0.2811]], "relaxed_in": "r²SCAN+rVV10", "starting_structure": "a measured one from the Crystallography Open Database"}, "values": {"static_permittivity": 17.4, "electronic_permittivity": 8.93, "ionic_permittivity": 8.5, "refractive_index": 2.99, "principal_refractive_indices": [2.886, 3.022, 3.056], "birefringence": 0.17, "reflectance_below_the_gap": 0.249, "electronic_polarisability_Å3_per_formula_unit": 48.1, "static_permittivity_tensor": [[17.2, 0, 0.3], [0, 18.1, 0], [0.3, 0, 16.9]], "electronic_permittivity_tensor": [[9.19, 0, 0.37], [0, 9.13, 0], [0.37, 0, 8.49]], "born_charges_e": [{"site": "Ba1", "mean": 2.8, "tensor": [[2.96, -0.25, 0.23], [-0.14, 3.23, 0.05], [0.37, 0.15, 2.21]]}, {"site": "Ba2", "mean": 2.86, "tensor": [[2.9, -0.27, -0.23], [0, 2.2, -0.1], [-0.28, -0.08, 3.48]]}, {"site": "Ba3", "mean": 2.74, "tensor": [[2.01, 0.14, -0.1], [0.19, 3.32, -0.2], [-0.28, -0.12, 2.9]]}, {"site": "Sn1", "mean": 1.89, "tensor": [[2.9, -0.35, 0.94], [0.03, 1.51, -0.7], [0.39, -0.09, 1.26]]}, {"site": "Sn2", "mean": 2.27, "tensor": [[2.38, -0.06, -0.18], [-0.35, 2.32, 0.39], [0.39, 0.15, 2.11]]}, {"site": "P1", "mean": -2.76, "tensor": [[-3.41, -0.19, -0.14], [-0.4, -2.44, -0.14], [0.06, -0.33, -2.44]]}, {"site": "P2", "mean": -3.29, "tensor": [[-3.25, 0.25, -0.46], [0.3, -3.46, 0.28], [-0.53, 0.27, -3.16]]}, {"site": "P3", "mean": -3.35, "tensor": [[-2.94, 0.39, -0.3], [0.31, -3.61, 0.41], [-0.34, 0.54, -3.5]]}, {"site": "P4", "mean": -3.16, "tensor": [[-3.54, -0.44, 0.24], [-0.39, -3.08, -0.55], [0.22, -0.36, -2.87]]}], "infrared_active_frequencies_cm-1": [35, 49, 61, 64, 65, 66, 70, 71, 74, 76, 76, 79, 79, 81, 83, 84, 88, 88, 94, 99, 110, 112, 112, 116, 123, 160, 161, 167, 171, 172, 172, 177, 181, 183, 189, 195, 203, 203, 209, 250, 250, 278, 279, 294, 295, 299, 299, 302, 314, 318, 318], "permittivity_that_each_adds": [0.0, 0.01, 0.0, 0.01, 0.0, 0.09, 0.01, 0.06, 0.07, 0.04, 0.01, 0.25, 0.22, 0.02, 0.04, 0.01, 0.03, 0.19, 0.94, 0.06, 0.38, 0.21, 0.02, 0.01, 0.16, 0.21, 0.0, 1.38, 0.31, 0.09, 0.07, 0.22, 0.8, 0.05, 0.37, 0.26, 0.15, 0.1, 0.04, 0.36, 0.01, 0.27, 0.01, 0.14, 0.3, 0.05, 0.29, 0.08, 0.07, 0.01, 0.0], "other_optical_frequencies_cm-1": [35, 45, 49, 50, 60, 64, 66, 68, 73, 74, 78, 78, 79, 80, 81, 83, 83, 86, 87, 91, 94, 95, 105, 110, 111, 114, 130, 131, 162, 163, 165, 169, 170, 175, 179, 179, 184, 187, 196, 197, 208, 225, 265, 265, 274, 274, 296, 299, 305, 305, 308, 309, 318, 321], "highest_polar_longitudinal_frequency_cm-1": 336}, "ground_state": {"method": "r²SCAN+rVV10", "program": "dft", "energy_above_hull_meV_per_atom": 0, "magnetic_order": "none"}, "notes_on_the_results": {"notes": ["The least direct gap is only 1.05 eV in r²SCAN+rVV10, whose gaps are usually too narrow, so the electronic permittivity and the figures that grow with it may be too large. In our tests r²SCAN's ε∞ was 7% above measurement in GaAs, but 29% in Cu₂O, whose band edge has d states.", "Of the 8.50 that the ions add to the mean permittivity, 1.38 comes from the vibration at 167 cm⁻¹ (kinetic energy 87% P), 0.94 from that at 94 cm⁻¹ (60% Ba and 31% Sn) and 0.80 from that at 181 cm⁻¹ (90% P). The lowest vibration that adds 0.1 or more is at 79 cm⁻¹ (59% Ba and 34% Sn), and adds 0.25. The polar vibrations' mean frequency, weighted by what each adds and taken over inverse squares, is 131 cm⁻¹.", "The lowest optical vibration's kinetic energy is 46% Sn, 40% Ba and 14% P, and the highest one's 91% P.", "The structure's symmetry forbids piezoelectricity.", "The remaining notes are on the crystal's structure and ground state.", "At its size, the gap in r²SCAN+rVV10 is typically 20 to 40% too narrow, by our tests, and can be under half the real one."]}, "run_times": {"this_property": ["r²SCAN+rVV10 finite-difference Γ-point phonons with their ground state (36 atoms, 24 k-points): 16 min on 16 vCPUs (Intel Xeon 6975P-C).", "r²SCAN DFPT permittivity and Born charges with their ground state (36 atoms, 24 k-points, further k-points of its own for the field's response): 3.0 min on 16 vCPUs (AMD EPYC).", "Together these used 5.1 vCPU-hours."]}}